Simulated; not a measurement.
{"formula": "C22H28N4O6", "space_group": "P-1", "property": "relaxed structure and formation energy", "method": {"name": "r²SCAN+rVV10", "program": "dft", "known_error": "On molecular and organic crystals with hydrogen in our tests, none with a Hubbard U, it put 14 formation energies 0.1 eV per atom below their measured enthalpies, and made volumes 5% too small, on average. Its competing phases and elements may have used any of our builds. Put on one zero, their energies agreed within 0.13 meV per atom in nine of ten, but about one magnetic run in fifty ended in another state."}, "notes": ["A learned potential took the relaxation's first steps, and DFT finished it. No distortion of lower symmetry was looked for, except any that an order of spins or orbitals brings, so the crystal may be unstable against one.", "The hull is built from a list of measured and predicted phases of these elements, in the same method. Most of those were relaxed by a learned potential and then loosely by DFT, which in a few left the potential's cell as it was.", "The formation energy leaves out zero-point energy, which matters with so much hydrogen, and in our tests those of compounds rich in N–H bonds lay 0.06 to 0.19 eV per atom below their measured enthalpies.", "The cohesive energy is relative to free atoms, and not to free molecules.", "An organic compound can lie far above the hull and still keep, since its bonds change only over high barriers.", "The groups are judged by their atoms' distances, and leave out bonds to metals.", "A label such as C1 counts that element's sites, in the structure's order.", "The formation energy is relative to graphite, H₂ molecules, O₂ molecules and N₂ molecules.", "Our list of phases has no other structure of this formula, so none was compared.", "In a crystal of molecules, the gap in r²SCAN+rVV10 was typically 35 to 45% narrower than by G₀W₀ in our tests."], "structure": {"cell": {"a": 5.126, "b": 10.817, "c": 10.761, "alpha": 120.15, "beta": 92.78, "gamma": 100.07}, "sites": [["C", "2i", 0.0374, 0.453, 0.2668], ["C", "2i", 0.0553, 0.3412, 0.3075], ["C", "2i", 0.1234, 0.3478, 0.7209], ["C", "2i", 0.1375, 0.4534, 0.6827], ["C", "2i", 0.1738, 0.8407, 0.6417], ["C", "2i", 0.2106, 0.5743, 0.144], ["C", "2i", 0.2129, 0.4662, 0.177], ["C", "2i", 0.3156, 0.8721, 0.0604], ["C", "2i", 0.3704, 0.9948, 0.0299], ["C", "2i", 0.3932, 0.9882, 0.5419], ["C", "2i", 0.4005, 0.8597, 0.563], ["H", "2i", 0.02, 0.1826, 0.4218], ["H", "2i", 0.0821, 0.7938, 0.1526], ["H", "2i", 0.1859, 0.9437, 0.7447], ["H", "2i", 0.1949, 0.9709, 0.4846], ["H", "2i", 0.1988, 0.9769, 0.9533], ["H", "2i", 0.2523, 0.2707, 0.6815], ["H", "2i", 0.2782, 0.4588, 0.6125], ["H", "2i", 0.3485, 0.6976, 0.6842], ["H", "2i", 0.343, 0.5907, 0.0751], ["H", "2i", 0.346, 0.392, 0.1331], ["H", "2i", 0.3652, 0.0977, 0.1286], ["H", "2i", 0.3816, 0.7582, 0.4577], ["H", "2i", 0.4186, 0.0881, 0.6496], ["H", "2i", 0.4065, 0.1204, 0.3742], ["O", "2i", 0.1122, 0.8785, 0.1331], ["O", "2i", 0.2735, 0.31, 0.318], ["O", "2i", 0.4423, 0.7767, 0.0219], ["N", "2i", 0.0476, 0.6671, 0.1952], ["N", "2i", 0.1708, 0.7216, 0.6688]], "relaxed_in": "r²SCAN+rVV10", "before_relaxation": {"source": "a measured one from the Crystallography Open Database", "space_group": "P-1", "cell": {"a": 5.175, "b": 10.929, "c": 10.942, "alpha": 118.83, "beta": 91.38, "gamma": 99.87}, "sites": [["C", "2i", 0.0419, 0.4515, 0.2672], ["C", "2i", 0.0625, 0.3396, 0.3076], ["C", "2i", 0.1237, 0.353, 0.7211], ["C", "2i", 0.1332, 0.4571, 0.6818], ["C", "2i", 0.1633, 0.8413, 0.6398], ["C", "2i", 0.2095, 0.5728, 0.1442], ["C", "2i", 0.2163, 0.4661, 0.1778], ["C", "2i", 0.3143, 0.872, 0.0588], ["C", "2i", 0.3709, 0.9954, 0.0306], ["C", "2i", 0.3897, 0.9872, 0.5389], ["C", "2i", 0.393, 0.861, 0.5632], ["H", "2i", 0.0043, 0.1778, 0.418], ["H", "2i", 0.085, 0.803, 0.159], ["H", "2i", 0.1725, 0.9309, 0.7295], ["H", "2i", 0.2186, 0.9701, 0.4849], ["H", "2i", 0.2243, 0.9852, 0.9644], ["H", "2i", 0.2428, 0.2901, 0.686], ["H", "2i", 0.256, 0.4654, 0.6217], ["H", "2i", 0.321, 0.704, 0.685], ["H", "2i", 0.3276, 0.5824, 0.0827], ["H", "2i", 0.3371, 0.4044, 0.1408], ["H", "2i", 0.378, 0.0855, 0.1196], ["H", "2i", 0.3815, 0.773, 0.4717], ["H", "2i", 0.4018, 0.0745, 0.6311], ["H", "2i", 0.4386, 0.1219, 0.3805], ["O", "2i", 0.1129, 0.8775, 0.1322], ["O", "2i", 0.2788, 0.3102, 0.3184], ["O", "2i", 0.4353, 0.777, 0.018], ["N", "2i", 0.0441, 0.6631, 0.1943], ["N", "2i", 0.1617, 0.7238, 0.6694]]}}, "values": {"formation_energy_eV_per_atom": -0.297, "energy_above_hull_meV_per_atom": 146, "cohesive_energy_eV_per_atom": 4.82, "band_gap_eV": 3.35, "gap_is_direct": false, "least_direct_gap_eV": 3.39, "density_g_per_cm3": 1.47, "volume_Å3_per_atom": 8.36, "magnetic_order": "none", "covalent_groups_of_non_metals_per_formula_unit": {"C18H22N4O2": 1, "C4H6O4": 1}, "dimensions_of_bonding": 0, "is_polar": false, "nearest_neighbours_Å": {"H–N": 1.02, "H–O": 1.03, "C–H": 1.08, "C–O": 1.22, "C–N": 1.34, "C–C": 1.38}, "neighbours": {"C1": "3 C (2 at 1.39 and 1 at 1.49 Å)", "C2": "1 O at 1.24 Å, 1 N at 1.34 Å and 1 C at 1.49 Å", "C3 and C6": "1 H at 1.08 to 1.09 Å, 1 N at 1.34 Å and 1 C at 1.38 to 1.39 Å (N–C–C 123°)", "C4 and C7": "1 H at 1.08 Å and 2 C at 1.38 to 1.39 Å (C–C–C 118 to 119°)", "C5": "2 H at 1.09 and 1.10 Å (106° apart), 1 N at 1.45 Å and 1 C at 1.52 Å (N–C–C 113°)", "C8": "2 O at 1.22 and 1.32 Å (124° apart) and 1 C at 1.50 Å", "C9, C10 and C11": "2 H at 1.09 to 1.10 Å (104 to 107° apart) and 2 C at 1.50 to 1.52 Å (C–C–C 110 to 113°)", "H1, H3, H4, H5, H6, H7, H9, H10, H11, H12, H13 and H14": "1 C at 1.08 to 1.10 Å", "H2": "1 O at 1.03 Å, facing 1 N at 1.64 Å (O–H···N 176°)", "H8": "1 N at 1.02 Å, facing 1 O at 1.95 Å (N–H···O 160°)", "O1": "1 H at 1.03 Å and 1 C at 1.32 Å", "O2 and O3": "1 C at 1.22 to 1.24 Å", "N1": "2 C at 1.34 Å (118° apart)", "N2": "1 H at 1.02 Å and 2 C at 1.34 and 1.45 Å (C–N–C 120°)"}, "lowest_mixture_of_other_formulas": [{"formula": "NH3·H2O", "space_group": "Pbca", "share_of_atoms": 0.467, "formation_energy_eV_per_atom": -0.675}, {"formula": "C", "share_of_atoms": 0.35}, {"formula": "H2O", "space_group": "R-3", "share_of_atoms": 0.1, "formation_energy_eV_per_atom": -1.067, "structure_is_from": "the Materials Project"}, {"formula": "CH4", "space_group": "I-43m", "share_of_atoms": 0.083, "formation_energy_eV_per_atom": -0.258, "structure_is_from": "the Materials Project"}], "energy_above_that_mixture_meV_per_atom": 146}, "measured": ["Measured at 120 K: a = 5.175 Å, b = 10.929 Å, c = 10.942 Å, α = 118.83°, β = 91.38° and γ = 99.87° (Journal of the American Chemical Society, 2009; COD 4105415). The relaxed volume is 5.4% smaller. In the measured cell, the relaxed fractional coordinates put every atom but H within 0.06 Å of its measured place, and every H within 0.21 Å. A measured place of H is often rough, above all where it was found with X-rays, which hardly see H and put it too near the atom that it is bonded to."], "notes_on_the_results": {"notes": ["Its volume ends 5% smaller than in the measured structure from which it began. The calculation leaves out thermal and zero-point expansion.", "The strongest bonds, judged by their lengths, form separate C₁₈H₂₂O₂N₄ and C₄H₆O₄ groups, and the shortest contact between those is H–N at 1.64 Å. Between atoms other than H it is O–N at 2.66 Å.", "No moments survive from a start with parallel spins.", "The band gap is indirect, from the zone-boundary point k = (0, 0.5, −0.5) to the zone-boundary point k = (0.5, −0.5, 0). The least direct gap lies at the zone-boundary point k = (0.5, 0, 0). Here k is in the reciprocal axes of the conventional cell."]}, "run_times": {"relaxation_and_ground_state": ["The learned potential PET-MAD, first guess at the structure, which DFT may not use (60 atoms): 41 s on 4 vCPUs (AMD EPYC).", "r²SCAN+rVV10 single point (60 atoms, 16 k-points, spin-polarised): 11 s on 16 vCPUs (AMD EPYC).", "r²SCAN+rVV10 relaxation, 3 runs (60 atoms): from 10 s (24 k-points, 2 steps) to 44 s (16 k-points, 16 steps) on 16 vCPUs, summing to 71 s.", "r²SCAN+rVV10 single point with band energies, 3 runs (60 atoms, 24 k-points): from 9 s (bands at 15 k-points) to 16 s (bands at 81 k-points) on 16 vCPUs (AMD EPYC), summing to 39 s.", "Together these used 35 vCPU-minutes."]}}